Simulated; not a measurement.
{"formula": "Ba2Zn5In3", "space_group": "P-4m2", "property": "electric field gradients and quadrupole couplings", "method": {"name": "r²SCAN", "program": "dft", "known_error": "In our tests on 74 crystals, none a known magnet or with a U, 83 quadrupole couplings lay typically 10% from the measured ones, but small ones can be far off, and in four salts with nearly degenerate d orbitals Fe's Mössbauer splittings were mostly 1.6 to 3 times too large."}, "notes": ["The gradients are for atoms at rest. Vzz is the tensor's principal value of largest size. A coupling is the size of eQVzz/h, for the isotope's tabulated quadrupole moment Q (Stone, IAEA, INDC(NDS)-0833, 2021). A site's number counts its element's sites in the structure's order.", "Spin–orbit coupling is left out, which can move the gradients at and beside In. In our tests it moved some heavy elements' by next to nothing, and Bi's in Bi₂Se₃ by over half.", "At Ba, Zn1, Zn2, Zn3 and Zn4, a coarser mesh of k-points may change the gradient by up to a quarter, or by 0.04 × 10²¹ V/m² where it is small.", "The gradients are those of the magnetic state, whose order, uneven filling of the orbitals or slight distortion can give a site a gradient or an asymmetry that the structure's symmetry forbids. Where it makes a site's atoms differ, the largest is given. An NQR line leaves out the hyperfine field of that order, which would split it."], "caution": "Some of these results are doubtful; see the notes after them.", "values": {"sites": {"Ba": {"Vzz_1e21_V_per_m2": 1.68, "asymmetry": 0.92, "isotope": "137Ba", "quadrupole_coupling_size_MHz": 9.61, "highest_NQR_line_MHz": 5.44}, "Zn1": {"Vzz_1e21_V_per_m2": 3.31, "asymmetry": 0.0, "isotope": "67Zn", "quadrupole_coupling_size_MHz": 9.77, "highest_NQR_line_MHz": 2.93}, "Zn2": {"Vzz_1e21_V_per_m2": 3.85, "asymmetry": 0.0, "isotope": "67Zn", "quadrupole_coupling_size_MHz": 11.4, "highest_NQR_line_MHz": 3.41}, "Zn3": {"Vzz_1e21_V_per_m2": -3.29, "asymmetry": 0.0, "isotope": "67Zn", "quadrupole_coupling_size_MHz": 9.71, "highest_NQR_line_MHz": 2.91}, "Zn4": {"Vzz_1e21_V_per_m2": -0.53, "asymmetry": 0.29, "isotope": "67Zn", "quadrupole_coupling_size_MHz": 1.56, "highest_NQR_line_MHz": 0.462}, "In1": {"Vzz_1e21_V_per_m2": -8.95, "asymmetry": 0.0, "Vzz_axis": "along c", "isotope": "115In", "quadrupole_coupling_size_MHz": 167, "highest_NQR_line_MHz": 27.8}, "In2": {"Vzz_1e21_V_per_m2": -0.75, "asymmetry": 0.29, "Vzz_axis": "at right angles to c", "isotope": "115In", "quadrupole_coupling_size_MHz": 14.0, "highest_NQR_line_MHz": 2.32}}}, "structure": {"cell": {"a": 4.742, "c": 11.007}, "sites": [["Ba", "2g", 0, 0.5, 0.2347], ["Zn", "1a", 0, 0, 0], ["Zn", "1b", 0.5, 0.5, 0], ["Zn", "1c", 0.5, 0.5, 0.5], ["Zn", "2g", 0, 0.5, 0.9012], ["In", "1d", 0, 0, 0.5], ["In", "2g", 0, 0.5, 0.6513]], "relaxed_in": "r²SCAN", "starting_structure": "a guess, made by putting other elements into a known structure and scaling its cell"}, "ground_state": {"method": "r²SCAN", "program": "dft", "energy_above_hull_meV_per_atom": 99, "magnetic_order": "ferromagnetic", "kind_of_order_is_decided_in_this_method": false}, "notes_on_the_results": {"notes": ["By Löwdin's projections, In1's p orbital along the axis of Vzz holds 0.77 electrons, and the two across it 0.73 each on average; In2's p orbital along the axis of Vzz holds 0.75 electrons, and the two across it 0.91 each on average. These counts move charge from anions to cations, so they compare only between sites with like neighbours, and to about 0.03 electron. In our tests an imbalance of under 0.2 electron followed the gradient poorly.", "Where the asymmetry is near 1, Vzz's sign and axis say little.", "The remaining notes are on the crystal's structure and ground state.", "The magnetic order is undecided, since no order with opposed spins was tried. DFT often gives a metal weak moments that the real one lacks, so this one's may not be real."]}, "run_times": {"this_property": ["r²SCAN single point with electric field gradients, 2 runs (10 atoms, spin-polarised): 69 s (768 k-points) and 1.7 min (1,620 k-points) on 16 vCPUs (AMD EPYC).", "r²SCAN single point (10 atoms, 384 k-points, spin-polarised): 40 s on 16 vCPUs (AMD EPYC).", "Together these used 56 vCPU-minutes."]}}